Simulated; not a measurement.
{"material": "K₀.₅Na₀.₅NbO₃/SrHf₀.₅Ge₀.₅O₃ on KTa₀.₂₅Sb₀.₇₅O₃(001)", "family": "junctions of perovskite oxides", "design": {"substrate": "KTa0.25Sb0.75O3", "face": "001", "first": "K0.5Na0.5NbO3", "second": "SrHf0.5Ge0.5O3"}, "junction": "K₀.₅Na₀.₅NbO₃/SrHf₀.₅Ge₀.₅O₃ on KTa₀.₂₅Sb₀.₇₅O₃(001)", "structure": "perovskite", "substrate": "KTa₀.₂₅Sb₀.₇₅O₃", "face": "(001)", "method": {"program": "dft", "version": "0.2.0 for most permittivities and relaxations of superlattices", "settings": "PAW at 520 eV. Each layer is relaxed in r²SCAN as a strained bulk crystal. Its band edges are those of a dielectric-dependent hybrid, which is PBE0 with its share of exact exchange set once to the inverse of the layer's electronic permittivity in r²SCAN. r²SCAN adds the shifts from a finer k-mesh and from spin–orbit coupling. The potentials at the atoms of an r²SCAN superlattice line up the two layers, whose middles are held while the interfaces relax, and the barriers are the mean of its two interfaces'."}, "check_against_measurements": {"summary": "The barrier for holes was compared with five measured junctions (Schafranek et al., 2011; Treske et al., 2015; Baniecki et al., 2017; Kim et al., 2019; Hoffmann et al., 2026), which are too few for a verdict. Two of the five are photoemission values that their authors think 0.3 and 0.4 eV too small, and two more junctions were left out since laboratories disagree. Its mean error was 0.58 eV in a value, more than the measured values' mean size of 0.34 eV, and 0.43 eV in a change between two junctions, which beats predicting no change (0.73 eV) only through one of the five. Two barriers calculated as 1.1 eV were measured as 0.16 and 0.30 eV, and one calculated as −0.54 eV as 0.15 eV. HSE06, which hadn't been chosen beforehand, did better on the same five, with 0.37 eV in a value and 0.16 eV in a change. The barrier for electrons did worse than predicting no change, with a mean error of 1.2 eV on six junctions, whose values were derived from valence offsets and gaps, or from tunnelling fits that their authors call underestimates (Kim et al., 2017 and 2019; Cho et al., 2021). Alloys and the gaps are unchecked.", "properties": {"barrier for holes": {"bar": "missed, with too few cases, an error in a change of 0.43 eV, against a bar of 0.35 and 0.73 for predicting no change, and an error in a value of 0.58 eV, against a bar of 0.17", "least_change_taken_as_resolved": "0.75 eV"}}, "failed": {"barrier for electrons": "an error in a change of 0.83 eV, against a bar of 0.13 and 0.27 for predicting no change"}}, "warnings": "An alloy is one small ordered cell, the interfaces are undoped, and the atoms don't vibrate. Whether a layer could be grown, or would relax its strain, separate or take another structure, is untested. Each bulk layer keeps a centre of inversion, so a ferroelectric is calculated unpolarised. The superlattice's free planes can polarise. In five junctions with a titanate, barring their moves in the plane changed the r²SCAN line-up by up to 0.05 eV. Relaxed in the DFT code's r²SCAN, eleven alloys' lattice constants lay from 0.1% below to 0.8% above the interpolated ones, so an alloy's strains can be out by that much. Two B cations in equal amounts are in rock-salt order, whose gap may be far from a random alloy's. The layers share an AO plane at one interface and a BO₂ plane at the other, and the barriers are the mean of the two. Those planes leave no charge even where the cations' valences differ, so any electron gas is left out.", "definitions": "The barrier for electrons is the second layer's conduction edge less the first's, and that for holes is the first's valence edge less the second's. Of the four methods, the last is the result, and the only one that the check against measurements speaks of. The substrate only sets the lattice in the plane. Strain is positive under tension, against a lattice that in an alloy is interpolated linearly between calculated ones.", "barriers_from_the_first_layer_into_the_second_eV": {"r²SCAN": {"electrons": 3.251, "holes": -0.107}, "HSE06": {"electrons": 3.44, "holes": -0.035}, "dielectric-dependent hybrid": {"electrons": 3.629, "holes": 0.379}, "that hybrid with spin–orbit coupling": {"electrons": 3.657, "holes": 0.385}}, "calculated_alignment": "straddling (type I)", "layers": [{"material": "K₀.₅Na₀.₅NbO₃", "is_an_ordered_model_of_an_alloy": true, "strains_along_the_cell_vectors_in_the_plane_percent": [0.79, 0.79], "principal_strains_in_the_plane_percent": [0.79, 0.79], "strain_along_the_growth_percent": 0.81, "mean_bonds_A": {"Nb–O": 1.986}, "mean_B_O_B_angles_degrees": {"in the plane": 179.0, "across the plane": 179.9}, "electronic_permittivity_r2scan": 5.58, "share_of_exact_exchange": 0.179, "orbitals_of_the_edges_r2scan": {"valence": {"O 2p": 1.0}, "conduction": {"Nb 4d": 0.999}}, "gap_eV": {"r²SCAN": 2.014, "HSE06": 2.899, "dielectric-dependent hybrid": 3.044, "that hybrid with spin–orbit coupling": 3.0}, "structure_before_relaxing_A": {"symbols": ["O", "O", "O", "O", "O", "O", "O", "O", "O", "O", "O", "O", "Nb", "Nb", "Nb", "Nb", "K", "Na", "K", "Na"], "cell": [[5.616, 0.0, 0.0], [0.0, 5.616, 0.0], [0.0, 0.0, 7.842899]], "positions": [[1.2636, 1.5444, -0.196072], [4.0716, 1.2636, 0.196072], [1.5444, 4.3524, -0.196072], [4.3524, 4.0716, 0.196072], [0.2808, 0.0, 1.960725], [2.5272, 2.808, 1.960725], [1.2636, 1.5444, 4.117522], [4.0716, 1.2636, 3.725377], [1.5444, 4.3524, 4.117522], [4.3524, 4.0716, 3.725377], [-0.2808, 0.0, 5.882174], [3.0888, 2.808, 5.882174], [0.0, 0.0, 0.0], [2.808, 2.808, 0.0], [0.0, 0.0, 3.92145], [2.808, 2.808, 3.92145], [2.808, 0.0, 1.960725], [0.0, 2.808, 1.960725], [2.808, 0.0, 5.882174], [0.0, 2.808, 5.882174]]}, "structure_after_relaxing_A": {"symbols": ["O", "O", "O", "O", "O", "O", "O", "O", "O", "O", "O", "O", "Nb", "Nb", "Nb", "Nb", "K", "Na", "K", "Na"], "cell": [[5.616, 0.0, 0.0], [0.0, 5.616, 0.0], [0.0, 0.0, 7.944182]], "positions": [[1.391761, 1.416239, 7.942704], [4.224224, 1.416224, -0.000536], [1.391776, 4.199776, 7.944717], [4.224239, 4.199761, 0.001478], [0.000547, 0.001663, 1.986045], [2.807245, 2.806801, 1.986045], [1.391761, 1.416239, 3.973569], [4.224224, 1.416224, 3.972627], [1.391776, 4.199776, 3.971555], [4.224239, 4.199761, 3.970613], [5.615453, -0.001663, 5.958136], [2.808755, 2.809199, 5.958136], [-0.0, 0.0, 0.0], [2.808, 2.808, 0.0], [-0.0, 0.0, 3.972091], [2.808, 2.808, 3.972091], [2.808017, -1.3e-05, 1.986045], [0.000179, 2.80786, 1.986045], [2.807983, 1.3e-05, 5.958136], [-0.000179, 2.80814, 5.958136]]}}, {"material": "SrHf₀.₅Ge₀.₅O₃", "is_an_ordered_model_of_an_alloy": true, "strains_along_the_cell_vectors_in_the_plane_percent": [0.66, 0.66], "principal_strains_in_the_plane_percent": [0.66, 0.66], "strain_along_the_growth_percent": -0.47, "mean_bonds_A": {"Hf–O": 2.065, "Ge–O": 1.903}, "mean_B_O_B_angles_degrees": {"in the plane": 172.5, "across the plane": 169.3}, "electronic_permittivity_r2scan": 4.02, "share_of_exact_exchange": 0.249, "orbitals_of_the_edges_r2scan": {"valence": {"O 2p": 0.998}, "conduction": {"O 2s": 0.175, "O 2p": 0.132, "Hf 6s": 0.02, "Hf 5d": 0.323, "Ge 4s": 0.347}}, "gap_eV": {"r²SCAN": 5.158, "HSE06": 6.304, "dielectric-dependent hybrid": 7.051, "that hybrid with spin–orbit coupling": 7.042}, "structure_before_relaxing_A": {"symbols": ["O", "O", "O", "O", "O", "O", "O", "O", "O", "O", "O", "O", "Hf", "Ge", "Ge", "Hf", "Sr", "Sr", "Sr", "Sr"], "cell": [[5.616, 0.0, 0.0], [0.0, 5.616, 0.0], [0.0, 0.0, 7.85877]], "positions": [[1.2636, 1.5444, -0.196467], [4.0716, 1.2636, 0.196467], [1.5444, 4.3524, -0.196467], [4.3524, 4.0716, 0.196467], [0.280804, 0.0, 1.964692], [2.527196, 2.808, 1.964692], [1.2636, 1.5444, 4.125852], [4.0716, 1.2636, 3.732918], [1.5444, 4.3524, 4.125852], [4.3524, 4.0716, 3.732918], [-0.280804, 0.0, 5.894077], [3.088804, 2.808, 5.894077], [0.0, 0.0, 0.0], [2.808, 2.808, 0.0], [0.0, 0.0, 3.929385], [2.808, 2.808, 3.929385], [2.808, 0.0, 1.964692], [0.0, 2.808, 1.964692], [2.808, 0.0, 5.894077], [0.0, 2.808, 5.894077]]}, "structure_after_relaxing_A": {"symbols": ["O", "O", "O", "O", "O", "O", "O", "O", "O", "O", "O", "O", "Hf", "Ge", "Ge", "Hf", "Sr", "Sr", "Sr", "Sr"], "cell": [[5.616, 0.0, 0.0], [0.0, 5.616, 0.0], [-0.000592, 0.0, 7.853148]], "positions": [[1.45908, 1.460455, 7.723345], [4.153368, 1.457502, 0.129806], [1.46204, 4.158498, 7.723342], [4.156327, 4.155545, 0.129803], [0.182995, 0.000251, 2.047793], [2.624709, 2.808251, 1.878781], [1.345072, 1.350498, 4.05638], [4.267377, 1.347545, 3.796771], [1.348031, 4.268455, 4.056378], [4.270336, 4.265502, 3.796768], [5.432413, -0.000251, 5.805355], [2.990698, 2.807749, 5.974367], [-0.0, -0.0, -0.0], [2.808, 2.808, -0.0], [-0.000296, -0.0, 3.926574], [2.807704, 2.808, 3.926574], [2.810276, -0.000706, 1.96216], [-0.002573, 2.807294, 1.964414], [2.805131, 0.000706, 5.890989], [0.00198, 2.808706, 5.888734]]}}], "superlattice": {"thicknesses_A": {"K₀.₅Na₀.₅NbO₃": 21.8, "SrHf₀.₅Ge₀.₅O₃": 25.5}, "atoms_held": [1, 3, 6, 8, 11, 14, 17, 20, 23, 26, 29, 31, 34, 36, 39, 42, 45, 48, 51, 53, 56, 59, 63, 66, 70, 73, 76, 79, 82, 85, 89, 92, 95, 98, 102, 105, 108, 111, 115, 118], "structure_before_relaxing_A": {"symbols": ["O", "O", "O", "O", "O", "O", "O", "O", "O", "O", "O", "O", "O", "O", "O", "O", "O", "O", "O", "O", "O", "O", "O", "O", "O", "O", "O", "O", "O", "O", "O", "O", "O", "Nb", "Nb", "Nb", "Nb", "Nb", "Nb", "Nb", "Nb", "Nb", "Nb", "Nb", "K", "K", "K", "Na", "Na", "Na", "K", "K", "Na", "Na", "Na", "O", "O", "O", "O", "O", "O", "O", "O", "O", "O", "O", "O", "O", "O", "O", "O", "O", "O", "O", "O", "O", "O", "O", "O", "O", "O", "O", "O", "O", "O", "O", "O", "O", "O", "O", "O", "O", "O", "O", "Hf", "Hf", "Hf", "Ge", "Ge", "Ge", "Ge", "Ge", "Ge", "Ge", "Hf", "Hf", "Hf", "Sr", "Sr", "Sr", "Sr", "Sr", "Sr", "Sr", "Sr", "Sr", "Sr", "Sr", "Sr", "Sr"], "cell": [[5.616, 0.0, 0.0], [0.0, 5.616, 0.0], [-0.001924, 0.0, 47.369232]], "positions": [[1.389837, 1.416239, 47.367754], [1.391761, 1.416239, 7.942704], [1.391761, 1.416239, 15.886886], [4.224224, 1.416224, 7.943646], [4.224224, 1.416224, 15.887828], [1.391776, 4.199776, 0.000535], [1.391776, 4.199776, 7.944717], [1.391776, 4.199776, 15.888899], [4.224239, 4.199761, 7.94566], [4.224239, 4.199761, 15.889842], [0.000547, 0.001663, 1.986045], [0.000547, 0.001663, 9.930227], [0.000547, 0.001663, 17.874409], [2.807245, 2.806801, 1.986045], [2.807245, 2.806801, 9.930227], [2.807245, 2.806801, 17.874409], [1.391761, 1.416239, 3.973569], [1.391761, 1.416239, 11.917751], [1.391761, 1.416239, 19.861933], [4.224224, 1.416224, 3.972627], [4.224224, 1.416224, 11.916809], [4.224224, 1.416224, 19.860991], [1.391776, 4.199776, 3.971555], [1.391776, 4.199776, 11.915737], [1.391776, 4.199776, 19.859919], [4.224239, 4.199761, 3.970613], [4.224239, 4.199761, 11.914795], [4.224239, 4.199761, 19.858977], [5.615453, 5.614337, 5.958136], [-0.000547, 5.614337, 13.902318], [2.808755, 2.809199, 5.958136], [2.808755, 2.809199, 13.902318], [2.808755, 2.809199, 21.8465], [-0.0, -0.0, 0.0], [-0.0, -0.0, 7.944182], [-0.0, -0.0, 15.888364], [2.808, 2.808, 7.944182], [2.808, 2.808, 15.888364], [-0.0, -0.0, 3.972091], [-0.0, -0.0, 11.916273], [-0.0, -0.0, 19.860455], [2.808, 2.808, 3.972091], [2.808, 2.808, 11.916273], [2.808, 2.808, 19.860455], [2.808017, 5.615987, 1.986045], [2.808017, 5.615987, 9.930227], [2.808017, 5.615987, 17.874409], [0.000179, 2.80786, 1.986045], [0.000179, 2.80786, 9.930227], [0.000179, 2.80786, 17.874409], [2.807983, 1.3e-05, 5.958136], [2.807983, 1.3e-05, 13.902318], [-0.000179, 2.80814, 5.958136], [-0.000179, 2.80814, 13.902318], [-0.000179, 2.80814, 21.8465], [1.459524, 1.460455, 23.679984], [1.458932, 1.460455, 31.533132], [1.45834, 1.460455, 39.38628], [4.15322, 1.457502, 23.939593], [4.152628, 1.457502, 31.792741], [4.152036, 1.457502, 39.645889], [4.153368, 1.457502, 0.129806], [1.462484, 4.158498, 23.679981], [1.461892, 4.158498, 31.533129], [1.4613, 4.158498, 39.386277], [4.156179, 4.155545, 23.93959], [4.155587, 4.155545, 31.792738], [4.154995, 4.155545, 39.645886], [4.156327, 4.155545, 0.129803], [0.182847, 0.000251, 25.85758], [0.182255, 0.000251, 33.710728], [0.181663, 0.000251, 41.563876], [2.624561, 2.808251, 25.688568], [2.623969, 2.808251, 33.541716], [2.623377, 2.808251, 41.394864], [1.344924, 1.350498, 27.866167], [1.344332, 1.350498, 35.719315], [1.34374, 1.350498, 43.572463], [4.267229, 1.347545, 27.606558], [4.266637, 1.347545, 35.459706], [4.266045, 1.347545, 43.312854], [1.347883, 4.268455, 27.866165], [1.347291, 4.268455, 35.719313], [1.346699, 4.268455, 43.572461], [4.270188, 4.265502, 27.606555], [4.269596, 4.265502, 35.459703], [4.269004, 4.265502, 43.312851], [5.432857, 5.615749, 21.761994], [5.432265, 5.615749, 29.615142], [5.431673, 5.615749, 37.46829], [5.431081, 5.615749, 45.321438], [2.99055, 2.807749, 29.784154], [2.989958, 2.807749, 37.637302], [2.989366, 2.807749, 45.49045], [-0.000148, -0.0, 23.809787], [-0.00074, -0.0, 31.662935], [-0.001332, -0.0, 39.516083], [2.807852, 2.808, 23.809787], [2.80726, 2.808, 31.662935], [2.806668, 2.808, 39.516083], [2.808, 2.808, -0.0], [-0.000444, -0.0, 27.736361], [-0.001036, -0.0, 35.589509], [-0.001628, -0.0, 43.442657], [2.807556, 2.808, 27.736361], [2.806964, 2.808, 35.589509], [2.806372, 2.808, 43.442657], [2.810128, 5.615294, 25.771947], [2.809536, 5.615294, 33.625095], [2.808944, 5.615294, 41.478243], [5.613279, 2.807294, 25.774201], [5.612687, 2.807294, 33.627349], [5.612095, 2.807294, 41.480497], [2.805575, 0.000706, 21.847628], [2.804983, 0.000706, 29.700776], [2.804391, 0.000706, 37.553924], [2.803799, 0.000706, 45.407072], [0.001832, 2.808706, 29.698521], [0.00124, 2.808706, 37.551669], [0.000648, 2.808706, 45.404817]]}, "structure_after_relaxing_A": {"symbols": ["O", "O", "O", "O", "O", "O", "O", "O", "O", "O", "O", "O", "O", "O", "O", "O", "O", "O", "O", "O", "O", "O", "O", "O", "O", "O", "O", "O", "O", "O", "O", "O", "O", "Nb", "Nb", "Nb", "Nb", "Nb", "Nb", "Nb", "Nb", "Nb", "Nb", "Nb", "K", "K", "K", "Na", "Na", "Na", "K", "K", "Na", "Na", "Na", "O", "O", "O", "O", "O", "O", "O", "O", "O", "O", "O", "O", "O", "O", "O", "O", "O", "O", "O", "O", "O", "O", "O", "O", "O", "O", "O", "O", "O", "O", "O", "O", "O", "O", "O", "O", "O", "O", "O", "Hf", "Hf", "Hf", "Ge", "Ge", "Ge", "Ge", "Ge", "Ge", "Ge", "Hf", "Hf", "Hf", "Sr", "Sr", "Sr", "Sr", "Sr", "Sr", "Sr", "Sr", "Sr", "Sr", "Sr", "Sr", "Sr"], "cell": [[5.616, 0.0, 0.0], [0.0, 5.616, 0.0], [-0.001924, 0.0, 47.369232]], "positions": [[1.419566, 1.424187, 47.309192], [1.391761, 1.416239, 7.942704], [1.367046, 1.459707, 15.834876], [4.224224, 1.416224, 7.943646], [4.220585, 1.443015, 15.900173], [1.423312, 4.188611, -0.078905], [1.391776, 4.199776, 7.944717], [1.407524, 4.244185, 15.886939], [4.224239, 4.199761, 7.94566], [4.227849, 4.222462, 15.928286], [0.033711, -0.053337, 1.984532], [0.000547, 0.001663, 9.930227], [0.053558, 0.106588, 17.869115], [2.760552, 2.815955, 1.929499], [2.807245, 2.806801, 9.930227], [2.682002, 2.771333, 17.885384], [1.405944, 1.367229, 3.972022], [1.391761, 1.416239, 11.917751], [1.239692, 1.551902, 20.008537], [4.218385, 1.381345, 3.939695], [4.224224, 1.416224, 11.916809], [4.009854, 1.201841, 19.865877], [1.368577, 4.153831, 3.976317], [1.391776, 4.199776, 11.915737], [1.581708, 4.387211, 19.941045], [4.222461, 4.168551, 3.938511], [4.224239, 4.199761, 11.914795], [4.395171, 4.010229, 19.68965], [5.604507, 5.572645, 5.953114], [-0.000547, 5.614337, 13.902318], [2.819135, 2.805875, 5.942466], [2.808755, 2.809199, 13.902318], [2.967884, 2.874602, 21.83783], [-0.012322, 0.020056, 0.056808], [0.0, 0.0, 7.944182], [0.017393, -0.104736, 15.876958], [2.808, 2.808, 7.944182], [2.813605, 2.698066, 15.905399], [-0.001735, 0.117252, 3.990893], [0.0, 0.0, 11.916273], [0.13292, 0.017927, 19.843588], [2.799655, 2.918935, 3.907757], [2.808, 2.808, 11.916273], [2.971103, 2.797921, 19.891706], [2.803137, 5.649879, 1.955006], [2.808017, 5.615987, 9.930227], [2.856406, 5.56503, 17.839792], [0.000712, 2.946335, 1.938206], [0.000179, 2.80786, 9.930227], [0.135541, 2.700472, 17.832307], [2.807211, 0.024958, 5.954232], [2.807983, 1.3e-05, 13.902318], [-0.008388, 2.939697, 5.955231], [-0.000179, 2.80814, 13.902318], [0.124032, 2.866775, 21.961972], [1.481691, 1.454364, 23.634656], [1.458932, 1.460455, 31.533132], [1.464808, 1.45872, 39.418626], [4.144139, 1.457226, 23.874874], [4.152628, 1.457502, 31.792741], [4.157364, 1.461828, 39.652388], [4.214357, 1.436871, 0.031755], [1.479453, 4.168513, 23.715788], [1.461892, 4.158498, 31.533129], [1.461746, 4.154924, 39.414029], [4.133291, 4.178814, 23.951574], [4.155587, 4.155545, 31.792738], [4.154215, 4.157933, 39.648452], [4.203049, 4.189472, 0.009167], [0.17258, 0.038214, 25.849336], [0.182255, 0.000251, 33.710728], [0.138776, -0.006195, 41.588719], [2.63549, 2.763382, 25.681815], [2.623969, 2.808251, 33.541716], [2.660241, 2.813712, 41.430381], [1.348503, 1.348569, 27.876276], [1.344332, 1.350498, 35.719315], [1.340899, 1.351425, 43.568748], [4.272145, 1.352613, 27.62194], [4.266637, 1.347545, 35.459706], [4.266221, 1.341388, 43.40021], [1.346776, 4.270259, 27.837155], [1.347291, 4.268455, 35.719313], [1.352163, 4.276756, 43.580867], [4.269382, 4.270287, 27.587946], [4.269596, 4.265502, 35.459703], [4.276204, 4.265708, 43.413295], [5.433825, 5.503669, 21.755561], [5.435509, 5.600505, 29.613897], [5.431673, 5.615749, 37.46829], [5.519931, 5.62594, 45.400654], [2.988235, 2.817548, 29.781156], [2.989958, 2.807749, 37.637302], [2.891779, 2.793394, 45.551461], [0.017327, 0.006917, 23.809717], [-0.00074, 0.0, 31.662935], [-0.003184, -0.000276, 39.529097], [2.812241, 2.816553, 23.798873], [2.80726, 2.808, 31.662935], [2.81281, 2.808826, 39.531239], [2.809098, 2.826143, 0.061013], [-0.000765, 0.005379, 27.733926], [-0.001036, 0.0, 35.589509], [0.006193, 0.001196, 43.481281], [2.808437, 2.807399, 27.729081], [2.806964, 2.808, 35.589509], [2.801138, 2.806987, 43.489266], [2.814548, 5.622198, 25.77176], [2.809536, 5.615294, 33.625095], [2.810553, 5.614947, 41.512567], [5.609993, 2.815168, 25.737309], [5.612687, 2.807294, 33.627349], [5.613244, 2.807701, 41.515481], [2.863135, 0.009892, 21.9451], [2.804216, 0.000428, 29.697223], [2.804391, 0.000706, 37.553924], [2.80372, 0.001289, 45.481705], [0.002923, 2.811412, 29.690375], [0.00124, 2.808706, 37.551669], [-0.002405, 2.819706, 45.492232]]}}, "run_times": ["r²SCAN relaxation of a strained layer in the DFT code, 4 runs (20 atoms): 36 to 116 s each on 16 vCPUs (AMD EPYC, Intel Xeon).", "r²SCAN bands and permittivity of a strained layer in the DFT code, 2 runs (20 atoms): 120 to 199 s each on 16 vCPUs (Intel Xeon).", "r²SCAN, HSE06, dielectric-dependent hybrid and spin–orbit levels of a strained layer in the DFT code, 2 runs (20 atoms): 262 to 296 s each on 16 vCPUs (Intel Xeon).", "r²SCAN relaxation of the superlattice (120 atoms): 501 s on 16 vCPUs (Intel Xeon)."]}